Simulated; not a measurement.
{"formula": "Ba2InAlO5", "space_group": "P6_3/mmc", "property": "barrier to an ion's migration", "of": {"ion": "O", "charge": -2, "mechanism": "vacancy", "path": "the easiest"}, "method": {"name": "r²SCAN in a supercell, on paths from nudged elastic bands in the learned potential PET-MAD", "program": "The DFT code, with UPET 0.3.1 and ASE 3.30 for the paths", "known_error": "For doubly charged ions in crystals without moments we have compared only four barriers with measurements, which plain r²SCAN missed by 0.1 to 0.3 eV, three of them too low."}, "notes": ["The barrier is the least energy, above the lowest form of one isolated vacancy, at which the hops that were found join into an endless path. The energy to make the vacancy, its binding to other defects, and zero-point motion are left out.", "The supercell has 108 atoms and repeats every 10.1 Å, with the crystal's lattice held. The vacancy is made by removing O²⁻, against a uniform background charge, so no polaron goes with it.", "The potential's own figures and the size corrections come from structures that the learned potential PET-MAD relaxed and DFT didn't. The potential was trained on r²SCAN, and has no notion of charge.", "Each energy has its own size correction, for the strain between the defect and its periodic copies, which the potential finds in a cell of 324 atoms. By a sum over point charges, the charge's interaction with its copies makes the barrier too high by about 0.8 eV divided by the static permittivity, which wasn't calculated.", "An element's sites are numbered in the order in which the structure lists them.", "The search follows a limited number of forms and hops, and can miss a lower path.", "Fixed settings of the search for hops, unless a run says otherwise: BFGS relaxes the defect's forms to 0.015 eV/Å or for 150 steps, whichever comes first. Each hop is first relaxed halfway along, in up to 5 of the roomiest ways past the atoms in between. Only hops that may bear on a barrier, and a few more, get a band, by one of those ways. Another way gets one only if its middle lies below that band's top, so a lower way can be missed. A band starts with 5 to 9 images between its ends, and has springs of 1 eV/Å² and the improved tangent. FIRE moves it to 0.3 eV/Å or for 25 steps, and then, with its top image climbing and looser limits for the others, to 0.04 eV/Å or for 80 steps. A band that passes a resting place is split there. A top image that hasn't settled is then moved on its own, by BFGS. A hop is given up if its ends relax to other places, if over 0.12 eV/Å is left on its top image, or if an atom jumps over 2.2 Å between images. In a larger cell BFGS relaxes each form and saddle to 0.01 eV/Å or for 110 steps, with a saddle kept from moving along its unstable mode, or along its band if none is found. It counts as lost there if its fastest atom's distance to one of its 4 nearest neighbours changes by over 0.3 Å. Any band still running 120 minutes into the search is stopped, and so is any relaxation at 180 minutes.", "Fixed settings of the denser bands in PET-MAD: up to 12 hops that still have no saddle, and may decide the easiest path or the barrier that was asked for, get such bands from two starts, and keep the lower. Those have 7 to 35 images between their ends, whatever number the run has set, and springs of 5 eV/Å². FIRE moves them whole for up to 250 steps, and only then do their top images climb, by BFGS. They are given up 220 minutes into the search, and in this potential the search's other two limits on time are 180 minutes longer than usual.", "Fixed settings of DFT's correction of a hop: it takes up to 10 quasi-Newton steps, which start from the potential's force constants and move no atom over 0.2 Å. They end once the next is predicted to change the energy by under 0.02 eV, or 0.06 after the last that is allowed, and that change is added. A saddle whose first forces reach 0.15 eV/Å (rms) is also tested by a step off it, if any step is left.", "The remaining notes are on the crystal's structure and ground state.", "A real form can lie above another if it is made at high pressure or temperature. DFT can also misrank two forms, as r²SCAN puts rutile above anatase, and hcp Co above bcc.", "The gap of an oxide of Zn, Cd, In or tetravalent Sn in r²SCAN is often half the real one."], "caution": "Some of these results are doubtful; see the notes after them.", "structure": {"cell": {"a": 5.86, "c": 19.765}, "sites": [["Ba", "2a", 0, 0, 0], ["Ba", "2c", "1/3", "2/3", 0.25], ["Ba", "4f", "1/3", "2/3", 0.6057], ["In", "4f", "1/3", "2/3", 0.0667], ["Al", "4e", 0, 0, 0.1631], ["O", "2b", 0, 0, 0.25], ["O", "6g", 0.5, 0, 0], ["O", "12k", 0.1633, 0.3266, 0.1338]], "relaxed_in": "r²SCAN", "starting_structure": "a measured one from the Crystallography Open Database"}, "values": {"barrier_eV": 0.55, "path_crosses_the_crystal": "in the ab plane", "hops_calculated_in_DFT": [{"between": "O2 and O2", "length_Å": 2.93, "direction": "along a", "saddle_above_the_lowest_form_eV": 0.55}], "neighbours_of_the_moving_ion": {"at_the_limiting_saddle": "1 In at 2.01 Å and 2 Ba at 2.47 Å", "nearest_other_atom_there": "O at 2.83 Å", "nearest_In_there_had_they_not_moved": "1.91 Å", "nearest_In_when_it_is_on_its_lattice_site": "2 at 2.14 Å"}, "size_correction_in_the_barrier_eV": -0.03, "by_the_learned_potential_alone": {"barrier_eV": 0.63, "energies_along_the_limiting_hop_without_size_correction_eV": [0.0, 0.08, 0.2, 0.67, 0.22, 0.07, 0.03], "limiting_hop_bows_by_Å": 0.2}}, "ground_state": {"method": "r²SCAN", "program": "dft", "energy_above_hull_meV_per_atom": 18, "magnetic_order": "none"}, "notes_on_the_results": {"notes": ["In PET-MAD the perfect supercell is slightly unstable: relaxed from small random shifts, its atoms end up to 0.42 Å from their sites, and its energy falls by 5.0 meV per atom, or 0.54 eV in all. The hops are those of the distorted supercell, with one of each kind standing for the rest, though sites that should be alike differ by 0.03 eV.", "As the potential relaxes it, without DFT, the vacancy is lowest at O2. It is 1.98 eV higher at O3 and 3.04 eV higher at O1.", "On the potential's vacancy and saddle, r²SCAN found forces of 0.09 eV/Å (rms). Relaxing them in r²SCAN moved atoms by up to 0.06 Å. That took 1 step for the vacancy and 1 step for the saddle.", "Of 7 candidate hops, the potential has a finished band for 6. With no correction for the cell's size, it has the limiting hop's top at 0.67 eV. The lowest hops that this calculation left to the potential are one from O2 to O3, of 3.15 Å, with its top at 2.35 eV; one from O3 to O3, of 2.87 Å along a, at 2.61 eV; one from O2 to O3, of 4.28 Å, at 3.12 eV. Those with no finished band include one from O2 to O3, of 4.32 Å, whose roughly relaxed middle lies at 5.51 eV.", "Joining hops into one network in all three directions takes 3.33 eV without a size correction, by a calculation that rests partly on structures which only the potential relaxed.", "In the supercell the potential has 0.67 eV for the saddle that limits its own easiest path, and on the same structures, with no atom moved, a second potential, PET-OMat, has 0.56 eV.", "The remaining notes are on the crystal's structure and ground state.", "The crystal lies 18 meV per atom above another structure of this formula, one built by analogy with a form of Ba₂InGaO₅, in space group Imma."]}, "run_times": {"this_property": ["The learned potential PET-MAD, relaxations and nudged elastic bands for a vacancy's hops, then single points of the smaller cell in PET-OMat (107 atoms, at least 6 paths, minima and saddles relaxed again with 323 atoms): 31 min on 16 vCPUs (AMD EPYC).", "The learned potential PET-MAD, finite-difference Hessian to precondition DFT's steps, 2 runs (107 atoms): 2.3 min each on 4 vCPUs (AMD EPYC).", "r²SCAN single point, 4 runs (107 atoms, 1 k-point, charged cell): 14 to 16 s each on 16 vCPUs (AMD EPYC), summing to 59 s.", "Together these used 8.7 vCPU-hours."]}}